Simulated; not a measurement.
{"defect": "Ge in place of Si", "place": "1.1 Å into the amorphous SiO₂ from interface 1, strained Si₀.₇₅Ge₀.₂₅(110) under SiO₂", "stack": "SiO₂ on strained Si₀.₇₅Ge₀.₂₅(110)", "series": ["Ge on the Si site of amorphous SiO₂ in a stack of SiO₂ on strained Si₀.₇₅Ge₀.₂₅(110), by its depth at interface 1, strained Si₀.₇₅Ge₀.₂₅(110) under SiO₂"], "model": "The clean cell has 231 atoms and is 10.9 × 11.5 Å in the plane. It repeats 19 Å of Si₀.₇₅Ge₀.₂₅ and 12 Å of amorphous SiO₂, with no vacuum. In the plane the Si₀.₇₅Ge₀.₂₅ has r²SCAN's lattice constant of Si (a = 5.444 Å). The alloy has its share of Ge in each plane, at random, but its atoms that bond to the film's anions are all Si, and so are those that bear H. Its band edges are those of a 16-atom cell, which in r²SCAN lay within 0.06 eV (about 10% of the gap) of the mean of six random 64-atom ones. The film is one small, fully bonded network of about 2.3 g/cm³, which stands in for the glass. The channel's atoms with one, two and three bonds to O number 10, 1 and 0 at interface 1, and 10, 0 and 0 at interface 2. The cell has the bonds of a model of SiO₂ on Si(110). That is one of 48 networks that were annealed by switching bonds under a model of springs, with six H atoms on chosen sorts of site. The learned potential PET-MAD relaxed the lowest, and r²SCAN chose among eight for a low energy, a clean gap, a small field in the channel and a usual density. The cell was aged until 47 anneals and pushes with PET-MAD proposed nothing that r²SCAN put 0.01 eV lower. r²SCAN then relaxed its atoms and its period. A real interface has many local structures, and this is only one.", "method": "Plane-wave PAW DFT in our DFT code, with waves that fade out about a cutoff of 510 eV and end at 561, the one k-point (¼, ¼, ¼) and 0.01 eV of Gaussian smearing. The meta-GGA r²SCAN and the screened hybrid HSE06 each relaxed all the atoms, at a fixed lattice. The learned potential PET-MAD, which knows no charge, relaxed 48 starts near this site and proposed 11 forms. Rough neutral single points, and then the relaxed states' orbitals, suggested which charges could be stable with the Fermi level between about -1.6 and 2.5 eV on HSE06's scale below. No charge past ±4 was tried, nor past ±2 in a cell that differs from the clean one only by an O atom or an added H. r²SCAN relaxed the likeliest forms, and some that were built by rule, with the charge 0, −1 or −2. In each charge that it held, it also relaxed any new form among the lowest two that another learned potential found from those forms and 32 or more distortions. That search had two rounds, whose starts and forms are counted together, repeats included. The second had more and other distortions, and handed up to twice as many forms to r²SCAN. HSE06 relaxed the lowest of them and further starts, with the charge 0. Each charge's lowest state was then solved again, in every functional, with a free spin and a search for lower electronic states. A charge counts only if it stays at the defect. Its periodic images are removed by this study's own solution of Komsa and Pasquarello's model, with a Gaussian charge and a fitted dipole between layers of calculated permittivity, lined up at the far atoms. As a check, HSE06 relaxed each state again in a cell of twice the area, without that search. A layer's band edges are calculated apart, in the same functional on a k-mesh, and lined up by the potential at its inner atoms. They are the bulk material's, and lack a thin layer's confinement, though a monolayer's are those of the lone sheet. A crystal's have r²SCAN's shift from spin–orbit coupling, which nothing else has, and a glass's lie in the tails of its bands. No energy has vibrations or temperature.", "known_errors": "Against 10 measured levels of dangling bonds at Si and SiC under SiO₂, HSE06 was 0.58 eV off on average (28% of the gap). That failed our check, as it did no better between like cases than predicting no change. On Si its +1/0 levels were on average 0.31 eV too low (28%), and its 0/−1 levels 0.13 eV too high (12%). On SiC those of a C adatom over a second-layer C, which may not be the measured centre, were 2.01 eV too high (62%). Against 46 measured levels of main-group defects in bulk crystals, placed in the middle of such stacks' channels, HSE06 gave a value for 43, and was 0.13 eV off on average (7% of the gap). That missed our marks, but beat predicting no change between like cases. Against 24 measured levels of transition metals placed likewise, HSE06 was 0.18 eV off on average (13% of the gap). That passed our check. Against 9 measured levels in insulators, which are less surely assigned, HSE06 gave a value for 7, and was 0.54 eV off on average (8% of the insulator's calculated gap), mostly too low. That missed our marks, but beat predicting no change between like cases. Against 36 measured valence offsets at insulators, HSE06 was 0.73 eV off on average (36% of their size), mostly too low. That missed our marks, but beat predicting no change between like cases. HSE06's isotropic hyperfine couplings were a median of 22% from 9 measured ones. That missed our marks, but beat predicting no change between like cases. A 4×4 k-mesh moved r²SCAN's formation energies of seven defects by up to 0.03 eV (about 1%) in a stack on Si that is 12 Å wide, and a Si vacancy's by 0.18 eV (about 5%) in one of 11 Å. The search for forms had one round unless the method says two, and it can miss a lower one, above all in a glass. After one round, a harder search put some charge over 0.1 eV lower in r²SCAN in 18 of 70 random defects, by 0.55 eV on average (19% of those formation energies) and up to 1.3. After two, a third round did so in 8 of 50 others, by 0.47 eV on average (23% of those formation energies) and up to 1.0. A state with fewer than two unpaired electrons had our DFT code's light search for lower electronic states, and its standard one lowered none of 180 such states. In 139 defects, VASP's r²SCAN levels on the same structures differed by 0.02 eV on average (0.8% of the first layer's HSE06 gap).", "notes": ["Other charges were tried only in r²SCAN, which gave none that HSE06 took up. This cell can't show a shallow level.", "The defect may have further levels in its own layer's wider gap, since a charge whose orbital lies in the bands of Si₀.₇₅Ge₀.₂₅ can't be kept on it here."], "conventions": "Edges, levels and orbitals count from each functional's own valence edge of Si₀.₇₅Ge₀.₂₅, where that layer comes nearest to the defect. A formation energy has the Fermi level there, and exchanges atoms with Ge and Si. A solid element has its r²SCAN structure, a dense k-mesh, and no spin unless it's Cr, Mn, Fe, Co or Ni. Atoms keep their numbers in the clean stack. The near atoms' places count from the defect's centre, with z across the layers. Each is at its periodic image nearest that, so a bond may cross the cell's edge. An IAO charge is an atom's charge in our DFT code's intrinsic atomic orbitals.", "the_site_in_the_clean_stack_in_HSE06": {"atoms": [{"atom": "Si155", "bonds_angstrom": ["O 1.611", "O 1.612", "O 1.614", "O 1.616"], "bond_angles_degrees": [106.5, 106.8, 108.1, 110.3, 112.7, 112.7], "iao_charge": 1.82}]}, "band_edges_eV": {"HSE06": {"Si₀.₇₅Ge₀.₂₅": {"valence": 0.0, "conduction": 0.9}, "amorphous SiO₂": {"valence": -3.81, "conduction": 3.66}}, "HISS": {"Si₀.₇₅Ge₀.₂₅": {"valence": 0.0, "conduction": 1.16}, "amorphous SiO₂": {"valence": -4.32, "conduction": 4.23}}, "TASK": {"Si₀.₇₅Ge₀.₂₅": {"valence": 0.0, "conduction": 0.82}, "amorphous SiO₂": {"valence": -3.56, "conduction": 4.94}}, "r²SCAN": {"Si₀.₇₅Ge₀.₂₅": {"valence": 0.0, "conduction": 0.55}, "amorphous SiO₂": {"valence": -3.2, "conduction": 3.16}}, "G₀W₀ from HSE06, in the bulk crystal, on HSE06's scale, with no like correction to the defect's levels": {"known_error": "G₀W₀'s edges aren't shown to be better than the hybrids'. It has no vertex terms or vibrations, its gap of Si is 1.41 eV, or 26% over the 1.12 measured at room temperature, and a start from r²SCAN made seven crystals' gaps 6 to 15% narrower.", "Si₀.₇₅Ge₀.₂₅": {"valence": -0.55, "conduction": 0.61}}}, "lowest held charges as the Fermi level rises through the gap of Si₀.₇₅Ge₀.₂₅": {"HSE06": ["0"], "HISS": ["0"], "TASK": ["0"], "r²SCAN": ["0"]}, "charge_states": [{"charge": "0", "formation_energy_eV": {"HSE06": 3.76, "HISS": 4.0, "r²SCAN": 3.77}, "in_HSE06": {"net_spin_moment_mu_B": 0, "atoms": [{"atom": "Ge232", "bonds_angstrom": {"O177": 1.761, "O207": 1.762, "O193": 1.766, "Si111": 2.443}, "bond_angles_degrees": [100.5, 101.8, 107.2, 110.7, 114.9, 119.7], "iao_charge": 1.25}, {"atom": "Si110", "bonds_angstrom": {"H121": 1.483, "O170": 1.642, "Si120": 2.31, "Si99": 2.374}, "bond_angles_degrees": [102.2, 103.9, 105.5, 111.2, 113.2, 121.0], "iao_charge": 0.62, "iao_charge_in_the_clean_stack": 0.02}, {"atom": "Si111", "bonds_angstrom": {"O170": 1.629, "Si115": 2.325, "Si102": 2.373, "Ge232": 2.443}, "bond_angles_degrees": [101.5, 104.5, 105.2, 112.5, 115.1, 116.7], "iao_charge": 0.5, "iao_charge_in_the_clean_stack": 0.55}], "new_bonds_angstrom": {"Si110–O170": 1.64, "Si111–Ge232": 2.44, "O177–Ge232": 1.76, "O193–Ge232": 1.77, "O207–Ge232": 1.76}, "broken_bonds_angstrom": {"Si110–Si111": 3.03}, "largest_move_of_a_host_atom_angstrom": {"within 5 Å": 1.97, "beyond": 0.63}, "included_correction_for_periodic_images_eV": 0.0, "near_atoms_angstrom": {"Ge232": [0.0, 0.0, 0.0], "O177": [0.63, 1.22, 1.1], "O207": [-0.65, -1.2, 1.12], "O193": [1.39, -0.88, -0.64], "Si111": [-1.51, 0.66, -1.8], "Si132": [0.42, 1.55, 2.67], "Si142": [-1.14, -2.73, 1.13], "Si118": [2.26, -0.93, -2.04], "O170": [-2.32, 1.95, -1.22], "O194": [-0.17, 0.29, 3.45], "O176": [-1.13, -3.26, -0.39], "Si115": [-3.17, -0.97, -1.79], "O161": [1.42, 3.46, -0.84], "Si116": [-1.91, -2.96, -1.83], "O180": [-0.68, 2.71, 2.86], "Si102": [-0.39, 0.95, -3.87], "H123": [2.66, -2.91, 0.98], "Si110": [-3.24, 3.15, -1.86], "H121": [-4.32, 3.4, -0.88], "Si120": [-1.73, 4.9, -2.01], "Si99": [-4.4, 2.85, -3.91]}}, "change of HSE06's formation energy in a cell of twice the area, eV": -0.04, "higher_forms_without_the_electronic_search": {"r²SCAN": [{"eV_higher": 0.1, "net_spin_moment_mu_B": 0, "new_bonds_angstrom": {"O170–Ge232": 1.73, "O177–Ge232": 1.73, "O193–Ge232": 1.73, "O207–Ge232": 1.74}}, {"eV_higher": 0.44, "net_spin_moment_mu_B": 0, "new_bonds_angstrom": {"Si102–O170": 1.63, "Si111–Ge232": 2.47, "O177–Ge232": 1.77, "O193–Ge232": 1.78, "O207–Ge232": 1.77}, "broken_bonds_angstrom": {"Si102–Si111": 3.23}}, {"eV_higher": 0.48, "net_spin_moment_mu_B": 0, "new_bonds_angstrom": {"Si109–O193": 1.61, "Si110–O170": 1.65, "Si111–Ge232": 2.47, "Si118–Ge232": 2.5, "O177–Ge232": 1.8, "O207–Ge232": 1.78}, "broken_bonds_angstrom": {"Si109–Si118": 3.18, "Si110–Si111": 3.03}}]}}], "to_add_to_HSE06's_formation_energies_eV": {"with Si from amorphous SiO₂ that is in equilibrium with the element O": -8.58}, "charges_tried_and_not_held": {"r²SCAN": {"−1": "an electron lay in the stack's own empty states, wholly or in part", "−2": "an electron lay in the stack's own empty states, wholly or in part"}}, "agreement_of_the_functionals": {"formation_energies_of_one_sign": "1 of 1"}, "run_times": ["r²SCAN relaxation in our DFT code, 4 runs (231 atoms): 51 to 562 s each on 16 vCPUs (AMD EPYC, Intel Xeon).", "search of the defect's forms with the learned potential PET-MAD, 2 runs (231 atoms): 201 to 299 s each on 16 vCPUs (AMD EPYC).", "r²SCAN single point with a search for lower states in our DFT code (231 atoms): 155 s on 16 vCPUs (AMD EPYC).", "r²SCAN rough single points on the proposed forms in our DFT code, 4 runs (231 atoms): 27 to 124 s each on 16 vCPUs (AMD EPYC, AMD EPYC 9755, Intel Xeon).", "relaxations with a learned potential, and not DFT, 2 runs (231 atoms): 3 to 6 s each on one shared H100.", "r²SCAN relaxation in our DFT code, 7 runs (231 atoms): 11 to 16 s each on one H100.", "r²SCAN single point with a search for lower states in our DFT code (231 atoms): 11 s on one H100.", "HSE06 relaxation in our DFT code (231 atoms): 279 s on 16 vCPUs (AMD EPYC).", "HSE06 single point with a search for lower states in our DFT code (231 atoms): 31 s on one H200.", "HSE06 relaxation in our DFT code, 3 runs (231 to 462 atoms): 14 to 34 s each on one H100.", "HSE06 single point with a search for lower states in our DFT code (231 atoms): 33 s on one H100.", "HISS single point with a search for lower states in our DFT code (231 atoms): 49 s on one H100.", "HISS single point with a search for lower states in our DFT code (231 atoms): 48 s on one H200.", "TASK single point with a search for lower states in our DFT code (231 atoms): 12 s on one H100.", "TASK single point with a search for lower states in our DFT code (231 atoms): 124 s on 16 vCPUs (AMD EPYC).", "HSE06 relaxation in our DFT code (462 atoms): 39 s on one H200."]}